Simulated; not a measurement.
{"formula": "Ti5Si2As", "space_group": "I4/mcm", "property": "plasma frequency and Fermi velocity", "method": {"name": "r²SCAN", "program": "The DFT code and BoltzTraP2 26.3.1", "known_error": "In our tests on 28 metals, its plasma frequencies missed the measured ones by 13% in the median and were mostly too high, most of all in the magnets Fe and FeSn, at 1.7 and 2.6 times the measured."}, "notes": ["BoltzTraP2 interpolated the bands from 210 irreducible k-points. The sums over the Fermi surface are at 300 K, without spin–orbit coupling. The plasma frequency is Drude's, unscreened. All electrons are taken to have one mean free path λ, which isn't calculated. Correlations that make electrons heavier are left out."], "structure": {"cell": {"a": 6.501, "c": 11.642}, "sites": [["Ti", "4c", 0, 0, 0], ["Ti", "16l", 0.164, 0.664, 0.1495], ["Si", "8h", 0.3683, 0.8683, 0], ["As", "4a", 0, 0, 0.25]], "relaxed_in": "r²SCAN", "starting_structure": "a calculated one from the Alexandria database"}, "values": {"plasma_frequency_eV": 2.55, "rms_fermi_velocity_1e5_m_per_s": 2.07, "resistivity_times_mean_free_path_1e-16_ohm_m2": 16.7, "lowest_plasma_frequency_eV": 2.5, "highest_plasma_frequency_eV": 2.58, "resistivity_times_mean_free_path_along_best_axis_1e-16_ohm_m2": 16.3, "resistivity_times_mean_free_path_along_worst_axis_1e-16_ohm_m2": 17.0}, "ground_state": {"method": "r²SCAN", "program": "dft", "energy_above_hull_meV_per_atom": 15, "magnetic_order": "none"}, "notes_on_the_results": {"notes": ["The plasma frequency is 2.58 eV in the ab plane and 2.50 along c, with a root mean square of 2.55. On their own k-mesh, these sums have 0.90 states per eV and atom at the Fermi level.", "The resistivity times λ is 17.0 × 10⁻¹⁶ Ω m² in the ab plane and 16.3 along c, with a harmonic mean of 16.7."]}, "run_times": {"this_property": ["r²SCAN single point with band energies, 5 runs (16 atoms, 200 k-points): from 16 s (bands at 84 k-points) to 57 s (bands at 320 k-points) on 16 vCPUs (Intel Xeon), summing to 2.6 min.", "BoltzTraP2, band interpolation and Boltzmann transport, 3 runs (16 atoms, 10 bands): from 4 s (38 irreducible k-points) to 5 s (84 irreducible k-points) on 4 vCPUs (Intel Xeon), summing to 13 s.", "Together these used 42 vCPU-minutes."]}}